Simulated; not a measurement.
{"formula": "TlCdCoCl5", "space_group": "C2/c", "property": "altermagnetism and spin splitting", "method": {"name": "r²SCAN+U+rVV10 (U = 2.3 eV on Co)", "program": "dft", "known_error": "Its classing of a given order agreed with a second analysis for all 137 antiferromagnets in our tests, so it is as sure as the calculated order and structure."}, "notes": ["These values belong to the calculated collinear order, which may well not be the real one, and another order would have others.", "In the calculated order, spins are opposed in all of the Co–Co pairs at 5.21 Å and in none at 6.29 Å. The real crystal's pattern can be another.", "The values leave out spin–orbit coupling.", "The remaining notes are on the crystal's structure and ground state.", "In our tests on five chlorides and bromides, the gap in r²SCAN with a U was up to 1.5 eV too narrow.", "r²SCAN+U+rVV10 can choose the wrong magnetic order, or give one to a crystal that really has none."], "caution": "The crystal's structure or ground state is in some doubt; see the notes after the results.", "values": {"is_altermagnet": false, "largest_spin_moment_within_a_sphere_μB": 2.59}, "structure": {"cell": {"a": 8.636, "b": 11.688, "c": 9.162, "beta": 112.02}, "sites": [["Tl", "4e", 0, 0.3509, 0.25], ["Cd", "4a", 0, 0, 0], ["Co", "4e", 0, 0.6844, 0.25], ["Cl", "4e", 0, 0.0853, 0.25], ["Cl", "8f", 0.119, 0.2067, 0.6146], ["Cl", "8f", 0.1844, 0.4241, 0.9472]], "relaxed_in": "r²SCAN+U+rVV10 (U = 2.3 eV on Co)", "starting_structure": "a calculated one from the Alexandria database"}, "ground_state": {"method": "r²SCAN+U+rVV10", "program": "dft", "energy_above_hull_meV_per_atom": 52, "magnetic_order": "antiferromagnetic", "kind_of_order_is_decided_in_this_method": false}, "notes_on_the_results": {"notes": ["It isn't an altermagnet, since a translation takes one spin's atoms to the other's, which makes the two spins' bands the same at every k-point. None of the orders that were searched is one.", "The remaining notes are on the crystal's structure and ground state.", "The magnetic order is undecided, since the lowest states are too close to rank with confidence.", "The gap depends on the order: in r²SCAN+U+rVV10 and on the same k-points, another state, with a net moment of 3.0 μB per formula unit, has a gap that is 0.16 eV narrower."]}}